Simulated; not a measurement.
{"formula": "MgSiO3", "space_group": "P2_1/c", "property": "point defect", "of": {"defect": "Si vacancy", "site": ["Si", "4e", 0.4567, 0.159, 0.2527]}, "method": {"name": "HSE06 supercell at one k-point, with the atoms relaxed from where r²SCAN left them after a search in PBEsol, and corrected for its size, with r²SCAN's changes of energy in a larger supercell of 160 atoms", "program": "VASP 6.6.1, with our DFT code for the band gap and the permittivities, and pydefect 0.10.1 for the correction", "known_error": "This sort of defect wasn't checked systematically, but donors' levels deeper than 0.1 eV were 0.3 eV from measured ones on average, and anion vacancies' 0.5 eV; it binds localised holes less deeply than our study in r²SCAN, by up to 2 eV in the widest gaps; those tests had no larger supercell and no relaxation in the hybrid."}, "notes": ["VASP then relaxed the perfect cell and ten of the defect's structures in HSE06, on the same lattice. The perfect cell's atoms moved by up to 0.01 Å, which gained 0.02 eV, and the defect's structures were given the same moves beforehand. The valence-band top is the perfect cell's highest level, moved by r²SCAN's step from its k-point to the true top. The gap of 6.73 eV is HSE06's by our DFT code on r²SCAN's structure, plus the 0.01 eV by which relaxing widened it at the cell's k-point.", "At a charge of −2 or above, the vacancy's holes can bond the anions around it in many ways. So further starting structures brought those anions together, or moved one towards the empty site. The most promising new structures, if any, were also relaxed in r²SCAN, and count where it finds them clearly lower. A still lower one isn't ruled out.", "The remaining notes are on the crystal's structure and ground state.", "The gap in r²SCAN is typically 20 to 30% too narrow, by our tests."], "caution": "Some of these results are doubtful; see the notes after them.", "values": {"host_band_gap_eV": 6.73, "stable_charges": [2, 1, 0, -4], "further_charges_may_be_stable": true, "transition_levels": [{"charges": "+2/+1", "above_valence_band_eV": 0.43, "below_conduction_band_eV": 6.31}, {"charges": "+1/0", "above_valence_band_eV": 1.46, "below_conduction_band_eV": 5.27}, {"charges": "0/-4", "above_valence_band_eV": 3.24, "below_conduction_band_eV": 3.49}]}, "structure": {"cell": {"a": 9.375, "b": 8.81, "c": 5.166, "beta": 103.28}, "sites": [["Mg", "4e", 0.2441, 0.0127, 0.4573], ["Mg", "4e", 0.2489, 0.6536, 0.4652], ["Si", "4e", 0.0536, 0.1629, 0.825], ["Si", "4e", 0.4567, 0.159, 0.2527], ["O", "4e", 0.1057, 0.193, 0.1543], ["O", "4e", 0.1239, 0.6604, 0.7474], ["O", "4e", 0.1344, 0.0176, 0.7447], ["O", "4e", 0.3665, 0.6604, 0.1797], ["O", "4e", 0.3769, 0.5009, 0.6979], ["O", "4e", 0.3938, 0.2185, 0.5115]], "relaxed_in": "r²SCAN", "starting_structure": "a measured one from the Crystallography Open Database"}, "ground_state": {"method": "r²SCAN", "program": "our DFT code", "energy_above_hull_meV_per_atom": 0, "magnetic_order": "none"}, "notes_on_the_results": {"notes": ["Charges from +4 to −4 were calculated, in a supercell of 80 atoms whose images lie 9.6 Å apart. There, at one mean-value k-point, away from Γ, VASP relaxed 153 defect structures with PBEsol, and then, with r²SCAN, the best at each charge that the defect held. A relaxation stops, often at its first step in the second functional, once it is predicted to gain under 4 meV more in the first or 8 meV in the second, and that gain is counted. One that runs out of steps may have up to 50 meV left. The size correction (after Kumagai and Oba) uses a static permittivity of 6.0 to 7.5 by axis. Each of two sites of Si had its own search through the charges. The numbers here are for the site Si2, on which the defect costs least in r²SCAN, to within 0.1 eV, in mid-gap.", "With r²SCAN, VASP also relaxed the states that are stable or nearly so in a larger supercell, of 160 atoms whose images lie 12.3 Å apart, and corrected them likewise. That changed their energies by +0.09 eV at +2, +0.02 eV at +1, +0.02 eV at 0, 0.00 eV at −1, +0.15 eV at −2, +0.29 eV at −3 and +0.43 eV at −4. HSE06 wasn't run in that cell, and its energies at those charges are given the same changes. A still larger cell might move a level by up to as much again, either way.", "As the Fermi level rises through the gap, the defect's charge goes from +2 to +1, then 0, then −4. (+2/+1) lies 0.43 eV above the valence-band top and 6.31 eV below the conduction-band bottom. (+1/0) lies 1.46 eV above the valence-band top and 5.27 eV below the conduction-band bottom. (0/−4) lies 3.24 eV above the valence-band top and 3.49 eV below the conduction-band bottom. It takes more than one electron at once (negative U), and there the charge −1 lies 0.01 eV higher, −2 lies 0.93 eV higher and −3 lies 0.32 eV higher.", "Counting from the valence-band top, the study from r²SCAN's energies, in HSE06's gap of 6.72 eV on r²SCAN's structure, has (+2/+1) at 0.59 eV; (+1/0) at 1.76 eV; (0/−3) unsettled at 2.95 eV; (−3/−4) at 4.00 eV. That study's energy at a charge of −3 isn't plain r²SCAN's, whose self-interaction tends to spread a carrier. The trapped hole's energy is taken from its orbital, as calculated in the same structure without that carrier.", "At a charge of −4, one Mg atom nearby moves 2.7 Å, into the empty site, and then has 4 O at 1.86 to 1.92 Å. At a charge of 0, one O atom nearby moves 1.6 Å, into the empty site, and then has 2 O at 1.43 Å. At a charge of +1, with one unpaired electron and 79% of the atoms' spin on two O, one O atom nearby moves 1.7 Å, into the empty site, and then has 2 O at 1.34 to 1.44 Å. At a charge of +2, one O atom nearby moves 1.8 Å, into the empty site, and then has 2 O at 1.28 to 1.34 Å.", "At a charge of −3 and +4 the run of a structure that isn't among the stable ones in r²SCAN didn't finish soundly, and is left out.", "The defect's own relaxation in HSE06 gained 0.37 eV at +3, 0.11 eV at +2, 0.05 eV at +1, 0.03 eV at 0, 0.12 eV at −1, 0.02 eV at −2, 0.02 eV at −3 and 0.01 eV at −4. With self-interaction taken out, the study in r²SCAN traps a hole 4.00 eV from the valence-band top, at a charge of −3. Methods can differ by half an eV or more on such a carrier, even on one structure.", "The following capture's numbers are only for information, and aren't settled, since one of its two states isn't counted as stable. At a charge of 0 the defect can capture an electron from the conduction-band bottom, which frees 3.48 eV. The atoms then move, by 4.9 amu^½ Å in mass-weighted distance, and give 4.12 eV to phonons, which is more than that, so it gives off no light. Of that relaxation, 0.40 eV is the correction for the cell's size, mostly for the ions' polarisation beyond it. The motion and its forces are only those within the cell. By the forces that set off that motion, the phonons' mean energy is 51 meV, and so the Huang–Rhys factor is 81. The two states' parabolas cross 0.03 eV up, which is the classical barrier to capture without light. Any error in HSE06's gap passes into these energies. This capture is at the level (0/−1), 3.25 eV above the valence-band top and 3.48 eV below the conduction-band bottom. That isn't among the levels above, since the state at a charge of −1 misses being stable by 0.01 eV where it comes nearest. In that state, with one unpaired electron and 72% of the atoms' spin on one O, one O atom nearby moves 1.4 Å, and then has 1 O at 1.34 Å.", "The levels on the other site are only for information, and are from r²SCAN's energies in the first supercell, counted from HSE06's valence-band top. On Si1 it costs 0.68 eV more in mid-gap, and has (+2/+1) at 0.55 eV; (+1/0) at 1.36 eV; (0/−1) at 2.74 eV; (−1/−3) unsettled at 3.30 eV; (−3/−4) at 5.03 eV. Another site is within 0.1 eV of the cheapest somewhere in the gap, and its donor and deepest levels may differ from the reported site's by over 0.25 eV, so the real crystal may have both sites' levels.", "At a charge of −4 it has in effect become Mg on Si's site beside a vacancy of Mg. No barrier to that change was calculated, so a plain vacancy may persist, with other levels. Only the nearest neighbours are listed, so longer bonds may be left out. An element's sites are numbered in the order in which the structure lists them.", "The study in r²SCAN has these doubts, which the hybrid hasn't tested. With the Fermi level at the conduction-band bottom, Mg on Si's site and a distant vacancy of Mg together cost 2.1 eV less, so there this vacancy may turn into such a pair.", "In the study in r²SCAN, the last hole at a charge of +2 is bound hardly more deeply, if at all, than one that traps itself in the perfect crystal, which gains 1.08 eV with its self-interaction avoided. So it may belong or pass to the host, and that charge may not be stable. HSE06 often makes so wide a gap too narrow, by a few tenths of an eV or, in the widest, by over 2 eV, so levels may lie further from one edge or both than is given, and one just inside the true gap may be missed."]}, "run_times": {"this_property": ["Our DFT code, r²SCAN single point (40 atoms, 24 k-points): 24 s on 4 vCPUs (Intel Xeon 6975P-C).", "Our DFT code, HSE06 single point with band energies (40 atoms, 16 k-points, bands at 4 k-points): 3.5 min on 16 vCPUs (AMD EPYC).", "Our DFT code, r²SCAN single point with band energies (40 atoms, 54 k-points, bands at 4 k-points): 43 s on 4 vCPUs (AMD EPYC 7R13).", "Our DFT code, r²SCAN DFPT Γ-point phonons, permittivity and Born charges with their ground state (40 atoms, 24 k-points, further k-points of its own for the field's response): 2.1 min on 16 vCPUs (AMD EPYC).", "pydefect, finite-size charge corrections, 170 runs: 2 to 7 s each on 4 vCPUs, summing to 7.5 min.", "Its runs, timed or not, include those on the perfect crystal, and the semilocal search for the defect's structures."]}}